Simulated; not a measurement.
{"formula": "Er2Si2O7", "space_group": "C2/m", "property": "surface energy and band edges", "of": {"face": "(0 1 0)", "termination": "Er, with 2 O at 0.38 Å beneath it as cut"}, "method": {"name": "r²SCAN on a slab, with HSE06 for the band edges that are marked so", "program": "our DFT code", "known_error": "In our tests on ten faces, ionisation energies were on average 0.4 eV off in HSE06 and 0.8 in r²SCAN, and up to 1.1 and 1.7 too low (MgO), and seven faces' affinities 0.3 and 0.4 eV off on average, and up to 0.9 and 1.2; the surface energy is untested."}, "notes": ["The band edges are the crystal's own, and leave out the face's states in the gap.", "The cut breaks 12.7 Er–O (2.22 Å) bonds per nm², for the two new faces together.", "The band edges leave out the 4f levels of Er, which may really lie in the gap and set the ionisation energy or the affinity.", "The slab is bare and stoichiometric. A learned potential (PET-OMat) chose its cut and starting positions, from which r²SCAN relaxed it, with its middle held. A reconstruction may have been missed.", "The remaining notes are on the crystal's structure and ground state.", "Er is calculated as trivalent, with its 4f electrons held in the core, so their moment and levels are left out. Its PAW file is pslibrary's, regenerated with an added f projector that was set by agreement with VASP.", "The gap in r²SCAN is usually too narrow, but the 4f levels that are left out, above all Pr's and Tb's, can really lie inside a wide gap, and make the real one narrower still."], "caution": "Some of these results are doubtful; see the notes after them.", "structure": {"cell": {"a": 6.809, "b": 8.89, "c": 4.724, "beta": 101.92}, "sites": [["Er", "4g", 0, 0.3069, 0], ["Si", "4i", 0.2195, 0, 0.4122], ["O", "2c", 0, 0, 0.5], ["O", "4i", 0.3826, 0, 0.7155], ["O", "8j", 0.2366, 0.1505, 0.2209]], "relaxed_in": "r²SCAN", "starting_structure": "a calculated one from the Materials Project", "slab": {"atoms": 55, "thickness_A": 22.2, "surface_cell": {"a": 4.72, "b": 6.81, "gamma": 78.1}}}, "values": {"surface_energy_J_per_m2": 1.52, "ionisation_energy_eV": 5.7, "electron_affinity_eV": 0.26, "ionisation_energy_hse06_eV": 6.46, "electron_affinity_hse06_eV": -0.13, "gap_at_face_eV": 4.36, "filled_surface_states_above_valence_top_eV": 0.35, "empty_surface_states_below_conduction_bottom_eV": 0.73, "tensile_surface_stress_averaged_over_directions_N_per_m": 0.6, "outer_atoms_move_out_from_slab_middle_A": {"Er": -0.24}}, "ground_state": {"method": "r²SCAN", "program": "our DFT code", "energy_above_hull_meV_per_atom": 0, "magnetic_order_without_4f_moments": "none"}, "notes_on_the_results": {"notes": ["The lowest of the face's empty states lies only 0.99 eV under the vacuum level, and so may reach well outside the face."]}, "run_times": {"this_property": ["The learned potential PET-OMat, first guess at the structure, which DFT may not use (11 atoms): 13 s on 4 vCPUs (Intel Xeon).", "The learned potential PET-OMat, screening and relaxations of candidate slabs, 3 runs (at most 128 atoms): from 70 s (1 face) to 10 min (14 faces) on 16 vCPUs (AMD EPYC), summing to 14 min.", "Our DFT code, r²SCAN relaxation in a fixed cell (22 atoms, 12 k-points, cell with vacuum, 6 steps): 12 s on 4 vCPUs (AMD EPYC 9R45).", "Our DFT code, r²SCAN relaxation in a fixed cell, 2 runs (cell with vacuum, 7 steps): 11 s (33 atoms, 12 k-points) and 79 s (44 atoms, 9 k-points) on 16 vCPUs (AMD EPYC).", "Our DFT code, r²SCAN single point, 4 runs: from 13 s (11 atoms, 96 k-points) to 59 s (44 atoms, 12 k-points, cell with vacuum) on 4 vCPUs (Intel Xeon), summing to 1.9 min.", "Our DFT code, r²SCAN single point (33 atoms, 20 k-points, cell with vacuum): 8 s on 16 vCPUs (AMD EPYC).", "Our DFT code, r²SCAN single point with band energies, 4 runs (cell with vacuum): from 34 s (33 atoms, 20 k-points, bands at 38 k-points) to 69 s (66 atoms, 12 k-points, bands at 29 k-points) on 16 vCPUs (AMD EPYC), summing to 3.1 min.", "Our DFT code, r²SCAN single point with band energies (11 atoms, 36 k-points, bands at 1 k-point): 7 s on 4 vCPUs (AMD EPYC).", "Our DFT code, HSE06 single point with band energies (11 atoms, 36 k-points, bands at 1 k-point): 19 s on 16 vCPUs (AMD EPYC).", "Our DFT code, r²SCAN single point, 4 runs: from 8 s (11 atoms, 90 k-points) to 26 s (33 atoms, 15 k-points, cell with vacuum) on 4 vCPUs (AMD EPYC), summing to 62 s.", "Our DFT code, r²SCAN single point, 5 runs (cell with vacuum): from 11 s (44 atoms, 6 k-points) to 23 s (66 atoms, 12 k-points) on 16 vCPUs (AMD EPYC), summing to 86 s.", "Our DFT code, HSE06 single point, 3 runs (cell with vacuum): from 83 s (22 atoms, 9 k-points) to 12 min (44 atoms, 6 k-points) on 16 vCPUs (AMD EPYC), summing to 16 min.", "Our DFT code, r²SCAN relaxation in a fixed cell, 5 runs (cell with vacuum): from 16 s (33 atoms, 12 k-points, 6 steps) to 37 s (66 atoms, 9 k-points, 7 steps) on 16 vCPUs (AMD EPYC), summing to 2.2 min.", "Our DFT code, r²SCAN single point with band energies (11 atoms, 54 k-points, bands at 1 k-point): 5 s on 4 vCPUs (AMD EPYC 9R45).", "Together these used 10 vCPU-hours.", "These runs were for 4 cuts of its faces together."]}}